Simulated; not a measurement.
{"formula": "CdC2O4·3H2O", "space_group": "P-1", "property": "Seebeck coefficient against doping and temperature", "of": {"carriers": "electrons"}, "method": {"name": "Boltzmann equation at a constant relaxation time, on HSE06's bands with spin–orbit coupling, as our own script fitted them to its levels and r²SCAN's", "program": "The DFT code and BoltzTraP2 26.3.1", "known_error": "In our only tests with gaps over 1 eV in r²SCAN, on three oxides and TiCoSb, whose gaps reach 2.2 eV, it fell short of all 14 measured coefficients, typically by a third."}, "notes": ["BoltzTraP2 interpolated the bands from 173 k-points that symmetry leaves distinct, and misses further points near the edges by about 2 meV.", "Each mass is that of one parabolic band with as many electrons and the same conductivity or Seebeck coefficient.", "The values without an axis are for grains of all orientations side by side. In so low a symmetry the axes are the conductivity's principal ones, which are found anew at each doping and temperature.", "While one sign of carrier conducts, the coefficient depends on how the relaxation time changes with energy, and not on its length. The second set of values has scattering in proportion to the density of states, which in doped crystals missed measurements by more, nearly always falling short, and sometimes had the wrong sign.", "Doping only moves the Fermi level in the static crystal's bands, which is crude at 10²¹ per cm³. Phonon drag and polarons are left out, and whether the crystal can be so doped or so heated isn't calculated.", "The remaining notes are on the crystal's structure and ground state.", "The gap in r²SCAN+rVV10 is typically 20 to 30% too narrow, by our tests."], "caution": "Some of these results are doubtful; see the notes after them.", "values": {"net_doping_per_cm3": [1e+18, 1e+19, 1e+20, 1e+21], "seebeck_coefficient_microvolt_per_K": {"300 K": [-744, -546, -347, -149], "600 K": [-783, -584, -385, -183], "900 K": [-802, -604, -405, -203]}, "seebeck_coefficient_with_scattering_by_density_of_states_microvolt_per_K": {"300 K": [-733, -535, -338, -156], "600 K": [-795, -596, -398, -200], "900 K": [-816, -618, -420, -219]}, "seebeck_coefficient_by_axis_microvolt_per_K": {"best conducting": {"300 K": [-738, -539, -341, -142], "600 K": [-779, -581, -382, -181], "900 K": [-801, -602, -403, -202]}, "second": {"300 K": [-767, -569, -371, -171], "600 K": [-795, -596, -397, -192], "900 K": [-809, -611, -412, -209]}, "third": {"300 K": [-725, -527, -328, -127], "600 K": [-765, -566, -367, -166], "900 K": [-786, -587, -388, -186]}}, "conductivity_over_relaxation_time_1e18_per_ohm_m_s": {"300 K": [0.0038, 0.038, 0.38, 3.4], "600 K": [0.0029, 0.029, 0.28, 2.6], "900 K": [0.0023, 0.023, 0.23, 2.2]}, "conductivity_over_relaxation_time_by_axis_1e18_per_ohm_m_s": {"best conducting": {"300 K": [0.0076, 0.076, 0.75, 6.7], "600 K": [0.0055, 0.055, 0.54, 5.0], "900 K": [0.0044, 0.044, 0.44, 4.1]}, "second": {"300 K": [0.0028, 0.028, 0.28, 2.8], "600 K": [0.0025, 0.025, 0.25, 2.4], "900 K": [0.0021, 0.021, 0.21, 2.0]}, "third": {"300 K": [0.00097, 0.0097, 0.095, 0.79], "600 K": [0.00062, 0.0062, 0.062, 0.54], "900 K": [0.00047, 0.0047, 0.046, 0.42]}}, "fermi_level_above_the_conduction_band_bottom_eV": {"300 K": [-0.17, -0.11, -0.05, 0.02], "600 K": [-0.39, -0.27, -0.15, -0.02], "900 K": [-0.61, -0.43, -0.25, -0.06]}, "conductivity_mass_in_electron_masses": {"300 K": [7.4, 7.4, 7.5, 8.2], "600 K": [9.8, 9.9, 9.9, 11], "900 K": [12, 12, 12, 13]}, "seebeck_mass_in_electron_masses": {"300 K": [7.0, 7.0, 6.9, 6.0], "600 K": [4.7, 4.7, 4.6, 4.1], "900 K": [3.6, 3.6, 3.6, 3.3]}, "highest_power_factor_over_relaxation_time_1e10_W_per_m_K2_s": {"300 K": 8.0, "600 K": 8.9, "900 K": 8.9}, "doping_at_that_power_factor_per_cm3": {"300 K": 7e+20, "600 K": 9e+20, "900 K": 1e+21}, "seebeck_coefficient_at_that_power_factor_microvolt_per_K": {"300 K": -185, "600 K": -194, "900 K": -203}, "gap_of_these_bands_eV": 5.39}, "structure": {"cell": {"a": 5.98, "b": 6.501, "c": 8.352, "alpha": 74.53, "beta": 73.57, "gamma": 80.72}, "sites": [["Cd", "2i", 0.0497, 0.2978, 0.2049], ["H", "2i", 0.0379, 0.8887, 0.1445], ["H", "2i", 0.2405, 1.0093, 0.5678], ["H", "2i", 0.2815, 0.9023, 0.1683], ["H", "2i", 0.3969, 0.8386, 0.6808], ["H", "2i", 0.388, 0.7619, 0.4148], ["H", "2i", 0.3986, 0.3041, 0.722], ["C", "2i", 0.0592, 0.3961, 0.5486], ["C", "2i", 0.4325, 0.584, 0.9414], ["O", "2i", 0.0875, 0.3937, 0.6928], ["O", "2i", 0.1183, 0.2423, 0.4771], ["O", "2i", 0.1581, -0.0133, 0.1135], ["O", "2i", 0.2215, 0.5566, 0.9622], ["O", "2i", 0.2868, 0.8551, 0.6087], ["O", "2i", 0.4318, 0.7231, 0.3034], ["O", "2i", 0.459, 0.2673, 0.1641]], "relaxed_in": "r²SCAN+rVV10", "starting_structure": "a measured one from the Crystallography Open Database"}, "ground_state": {"method": "r²SCAN+rVV10", "program": "dft", "energy_above_hull_meV_per_atom": 37, "magnetic_order": "none"}, "notes_on_the_results": {"notes": ["The electrons are so heavy that they may hop rather than move in bands, which the calculation assumes.", "The bands are r²SCAN's, corrected by a fit to HSE06's own levels at 38 k-points. Near the edges the fit misses a point that is left out of it by about 4 meV, on average.", "The bands have a gap of 5.39 eV, against a gap of 4.06 eV in r²SCAN with spin–orbit coupling.", "Within 0.3 eV of their bottom, the conduction bands have minima at the zone-boundary point k = (0, 0.5, 0) (one valley) and at the zone-boundary point k = (0, 0.5, 0.5) (one valley, 0.17 eV higher). Here k is in the reciprocal axes of the conventional cell. Valleys with a barrier of under 15 meV between them count as one.", "The highest power factor is sought among the dopings of 10¹⁷ to 10²¹ per cm³ that give the coefficient the carriers' own sign, and leave the Fermi level within 0.5 eV of the gap. At 900 K it is still rising at one of those limits."]}, "run_times": {"this_property": ["r²SCAN single point, 2 runs (32 atoms): 7 s (40 k-points) and 16 s (140 k-points) on 16 vCPUs (AMD EPYC).", "r²SCAN single point with band energies, 3 runs (32 atoms, 40 k-points): from 9 s (bands at 15 k-points) to 24 s (bands at 84 k-points) on 16 vCPUs (AMD EPYC), summing to 48 s.", "r²SCAN+SOC single point with band energies, 5 runs (32 atoms, 40 k-points): from 16 s (bands at 8 k-points) to 53 s (bands at 90 k-points) on 16 vCPUs (AMD EPYC), summing to 2.9 min.", "Gaussian-process model of a hybrid's correction to the bands, 3 runs: 1 to 2 s each on 4 vCPUs (Intel Xeon), summing to 5 s.", "HSE06+SOC single point with band energies, 2 runs (32 atoms, 12 k-points, light settings): 2.1 min (bands at 12 k-points) and 2.6 min (bands at 18 k-points) on 16 vCPUs (AMD EPYC).", "BoltzTraP2, band interpolation and Boltzmann transport (32 atoms, 12 bands, 173 irreducible k-points): 4 s on 4 vCPUs (Intel Xeon).", "BoltzTraP2, band interpolation and search for valleys (32 atoms, 12 bands, 173 irreducible k-points): 2 s on 4 vCPUs (Intel Xeon).", "Together these used 2.3 vCPU-hours."]}}